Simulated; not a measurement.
{"formula": "AuF3", "space_group": "P6_122", "property": "large polarons", "method": {"name": "r²SCAN+rVV10, by Fröhlich's model and Feynman's solution of it, from the band masses, the Born charges and the vibrations at Γ, with the response to a field in r²SCAN", "program": "dft", "known_error": "In our tests on six simple semiconductors and halides, the electrons' coupling lay within 20% of the value that follows from measurements in five (listed by Devreese, arXiv:cond-mat/0004497) and was half of it in CuCl (whose measured phonon we took from memory), and holes, edges of d or f bands and compounds of Pb, Bi or Po weren't tested."}, "notes": ["Spin–orbit coupling is left out. Where an edge is made of the levels of Au, other than s levels, it can change that carrier's mass severalfold, and the other values change with the mass.", "Masses are in electron masses, at the polar phonons' energy from each band edge, and α is the Fröhlich coupling. The model leaves out short-range forces, which can trap a carrier whatever its α.", "The remaining notes are on the crystal's structure and ground state.", "In our tests on compounds of Rh, Ir, Pd, Pt or Au with oxygen or a halogen, the gap in r²SCAN+rVV10 was typically 30 to 50% narrower than HSE06's, which may itself be too wide.", "With spin–orbit coupling a gap in r²SCAN+rVV10 is usually too narrow, so it needn't be nearer the real one than the gap without."], "caution": "Some of these results are doubtful; see the notes after them.", "structure": {"cell": {"a": 4.981, "c": 16.574}, "sites": [["Au", "6b", 0.235, 0.47, 0.25], ["F", "6a", 0.1426, 0, 0], ["F", "12c", 0.2214, 0.5414, 0.6623]], "relaxed_in": "r²SCAN+rVV10", "starting_structure": "a calculated one from the Materials Project"}, "values": {"electron_frohlich_coupling": null, "electron_polaron_binding_meV": null, "electron_polaron_mass_m_e": null, "hole_frohlich_coupling": null, "hole_polaron_binding_meV": null, "hole_polaron_mass_m_e": null, "mean_longitudinal_polar_phonon_meV": null}, "ground_state": {"method": "r²SCAN+rVV10", "program": "dft", "energy_above_hull_meV_per_atom": 0, "magnetic_order": "none"}, "notes_on_the_results": {"notes": ["A polar vibration is so soft that the coupling depends on small errors in the forces. The lowest polar one lies at 7i cm⁻¹, and its kinetic energy is 61% Au and 39% F. Adding (2.5 meV)² to the square of each vibration's energy changes the coupling by more than our limit of 8%.", "ε∞ is 3.45 and ε₀ is too large to be sure of, and 1/ε∞ − 1/ε₀, as a mean over directions, is 0.148. The longitudinal polar modes that screen most lie between 1 and 78 meV. One mean stands for them only roughly. Of all this, only ε∞ counts as a value.", "Electrons, at M: the conductivity mass is 2.0, and α uses ⟨√m⟩² = 2.1. Summed over the polar modes, α is 15.25, and with a mean phonon of 5 meV the length √(ħ/2mω) is 19.0 Å. The polaron is bound by 141 meV, and its mass is 5300. With the band's anisotropy, the coupling is taken to add to the polaron's mass as α = 19.77 would in a round band. The polaron's binding and mass are unsure, since so strongly coupled a carrier may well trap itself and hop, which a large polaron's model doesn't describe. None of these numbers for the electrons counts as a value, since they rest on that soft vibration.", "Holes, at Γ: the conductivity mass is 7.9, and α uses ⟨√m⟩² = 14. Summed over the polar modes, α is 23.81, and with a mean phonon of 8 meV the length √(ħ/2mω) is 5.9 Å. The polaron is bound by 492 meV, and its mass is 8100000. With the band's anisotropy, the coupling is taken to add to the polaron's mass as α = 84.84 would in a round band. By direction and band, the masses run from about 2.0 to 52 or more, so one mass stands for them only roughly. The polaron's binding and mass are unsure, since so strongly coupled a carrier may well trap itself and hop, which a large polaron's model doesn't describe. None of these numbers for the holes counts as a value, since they rest on that soft vibration, and since in r²SCAN+rVV10 another valley at K, or a flat stretch of the band, lies within 0.05 eV of their edge, and the model leaves that out.", "The lowest vibration at Γ, at 7i cm⁻¹, is too near zero to tell whether the crystal would distort."]}, "run_times": {"this_property": ["r²SCAN+rVV10 finite-difference Γ-point phonons with their ground state (24 atoms, 72 k-points): 2.4 min on 16 vCPUs (AMD EPYC).", "r²SCAN DFPT permittivity and Born charges with their ground state (24 atoms, 72 k-points, further k-points of its own for the field's response): 30 s on 16 vCPUs (AMD EPYC).", "r²SCAN+rVV10 single point with band energies, 2 runs (24 atoms, 50 k-points): 16 s (bands at 42 k-points) and 21 s (bands at 49 k-points) on 16 vCPUs (AMD EPYC).", "r²SCAN+rVV10 single point with band energies, 2 runs (24 atoms, 50 k-points, bands at 3 k-points): 18 to 23 s each on 4 vCPUs (AMD EPYC).", "Together these used 58 vCPU-minutes."]}}